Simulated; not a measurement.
{"formula": "Sc2SiAs", "space_group": "Cmcm", "property": "optical response and colour of a metal", "method": {"name": "r²SCAN", "program": "dft", "known_error": "In our tests on 21 metals, its reflectance near 633 nm missed the measured one by 4 percentage points in the median, but by 19 to 28 in copper, TiN and AuAl₂, and in an earlier test by 38 in VN."}, "notes": ["The spectrum is that of independent particles, without local fields or spin–orbit coupling. The free electrons' damping isn't calculated, but taken as 0.1 eV. The transitions between bands are smeared by 0.1 eV, and their lifetimes, which would smooth peaks and dips, are left out.", "A reflectance is a flat surface's at normal incidence, and the colour is that of its mirror reflection in daylight. They and ε are means over polarisations. The film is free-standing and has that mean ε, and the sunlight is AM1.5G. The sphere is far smaller than the wavelength, and a value for a range is a mean over photon energy. The dip is the lowest clear local minimum from 390 to 750 nm, and its place is only rough.", "The lowest plasmon is taken as the first energy at which ε₁ rises through zero with an ε₂ under 2, or under 5 if that zero is sharp. The strongest peak of energy loss can lie far higher. Over 8 eV ε₁ often grazes zero, so the plasmon can be many eV wide, and another zero could have counted. Its energy hasn't been tested against measurement."], "values": {"unscreened_plasma_energy_of_free_electrons_eV": 2.83, "least_unscreened_plasma_energy_over_polarisations_eV": 2.31, "polarisation_of_plasmon_and_onset": "along c", "lowest_plasmon_eV": 16.94, "interband_onset_eV": null, "reflectance_percent": {"450 nm": 43, "550 nm": 44, "633 nm": 40, "650 nm": 39}, "permittivity_at_633_nm": {"ε1": 10, "ε2": 12}, "dip_in_reflectance": {"wavelength_nm": 660, "reflectance_percent": 39}, "interband_ε2": {"0.5 eV": 20, "0.75 eV": 18, "1 eV": 16, "1.25 eV": 17, "1.5 eV": 17, "2 eV": 13, "3 eV": 15, "5 eV": 8.9}, "colour_CIELAB": {"L*": 72, "a*": -2, "b*": 1, "C*": 3}, "sunlight_absorbed_by_an_opaque_piece_percent": 55, "daylight_through_a_10_nm_film_percent": 28, "width_of_hyperbolic_range_eV": 0.0, "absorption_of_a_small_sphere_in_water_um2_per_um3": {"400 to 700 nm": 12, "700 to 1350 nm": 5.7}, "mean_interband_ε2_from_800_to_2500_nm": 17}, "structure": {"cell": {"a": 3.968, "b": 20.922, "c": 3.746}, "sites": [["Sc", "4c", 0, 0.063, 0.25], ["Sc", "4c", 0, 0.3166, 0.25], ["Si", "4c", 0, 0.461, 0.25], ["As", "4c", 0, 0.1875, 0.25]], "relaxed_in": "r²SCAN", "starting_structure": "a calculated one from the Alexandria database"}, "ground_state": {"method": "r²SCAN", "program": "dft", "energy_above_hull_meV_per_atom": 31, "magnetic_order": "none"}, "notes_on_the_results": {"notes": ["The free electrons' plasma energy is 2.83 eV (2.4 along a, 2.3 along b and 3.6 along c). The plasmon is given for light polarised along c, where the crystal conducts best. That polarisation's ε₁ first rises through zero at 0.67 eV, but with an ε₂ of 20 that is too damped to count as a plasmon. The lowest zero that is sharp, or has little loss, is the plasmon at 16.94 eV.", "Up to 8 eV, the mean ε₂ of the transitions between bands has local peaks of 20 at 0.6 eV and 15 at 2.2 eV. For light polarised along c, the ε₂ of the transitions between bands is already over 1 at 0.3 eV, the lowest energy that is looked at, so no onset is given. A clear window, in which it stays under 1 just above the plasmon, is looked for only where the plasmon lies under 5 eV.", "At 633 nm, depending on the polarisation, it reflects 42% along a, 37% along b and 41% along c, a contrast of 5 points.", "Between 0.5 and 5 eV, a small sphere of it in water absorbs with its most prominent peak at 1.83 eV, where its cross-section for each volume is 9.6 μm² per μm³ and ε is 2.9 + 11i for the polarisation that absorbs most. By 5 eV that cross-section has risen further, to 53. The sphere's plasmon needs ε₁ near −3.5 and a small ε₂.", "From 4.48 eV to 5.28 eV, ε₁ is negative for one polarisation and positive for another, and that is the widest of several such stretches. But to count as hyperbolic it has to be larger in size than ε₂ in both, and no such range is 0.05 eV wide. Within that stretch it comes nearest at 4.60 eV, where ε is 0.78 + 10i along a, 0.60 + 9.3i along b and −0.79 + 10i along c."]}, "run_times": {"this_property": ["r²SCAN single point with independent-particle optics (8 atoms, 480 k-points, 108 bands, k·p interpolation between the k-points): 3.0 min on 4 vCPUs (Intel Xeon)."]}}